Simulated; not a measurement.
{"formula": "Sc3Zr3RuBi2", "space_group": "P-62m", "property": "optical response and colour of a metal", "method": {"name": "r²SCAN", "program": "dft", "known_error": "In our tests on 21 metals, its reflectance near 633 nm missed the measured one by 4 percentage points in the median, but by 19 to 28 in copper, TiN and AuAl₂, and in an earlier test by 38 in VN."}, "notes": ["The spectrum is that of independent particles, without local fields or spin–orbit coupling. The free electrons' damping isn't calculated, but taken as 0.1 eV. The transitions between bands are smeared by 0.1 eV, and their lifetimes, which would smooth peaks and dips, are left out.", "A reflectance is a flat surface's at normal incidence, and the colour is that of its mirror reflection in daylight. They and ε are means over polarisations. The film is free-standing and has that mean ε, and the sunlight is AM1.5G. The sphere is far smaller than the wavelength, and a value for a range is a mean over photon energy. The dip is the lowest clear local minimum from 390 to 750 nm, and its place is only rough.", "The lowest plasmon is taken as the first energy at which ε₁ rises through zero with an ε₂ under 2, or under 5 if that zero is sharp. The strongest peak of energy loss can lie far higher. Over 8 eV ε₁ often grazes zero, so the plasmon can be many eV wide, and another zero could have counted. Its energy hasn't been tested against measurement."], "values": {"unscreened_plasma_energy_of_free_electrons_eV": 2.01, "least_unscreened_plasma_energy_over_polarisations_eV": 1.9, "polarisation_of_plasmon_and_onset": "along c", "lowest_plasmon_eV": 15.26, "interband_onset_eV": null, "reflectance_percent": {"450 nm": 46, "550 nm": 47, "633 nm": 50, "650 nm": 51}, "permittivity_at_633_nm": {"ε1": 2.3, "ε2": 18}, "dip_in_reflectance": {"wavelength_nm": 510, "reflectance_percent": 43}, "interband_ε2": {"0.5 eV": 67, "0.75 eV": 51, "1 eV": 33, "1.25 eV": 22, "1.5 eV": 23, "2 eV": 18, "3 eV": 17, "5 eV": 8.8}, "colour_CIELAB": {"L*": 74, "a*": 4, "b*": 1, "C*": 4}, "sunlight_absorbed_by_an_opaque_piece_percent": 47, "daylight_through_a_10_nm_film_percent": 28, "width_of_hyperbolic_range_eV": 0.0, "absorption_of_a_small_sphere_in_water_um2_per_um3": {"400 to 700 nm": 14, "700 to 1350 nm": 5.6}, "mean_interband_ε2_from_800_to_2500_nm": 37}, "structure": {"cell": {"a": 7.819, "c": 3.813}, "sites": [["Sc", "3f", 0.2371, 0, 0], ["Zr", "3g", 0.6116, 0, 0.5], ["Ru", "1b", 0, 0, 0.5], ["Bi", "2c", "1/3", "2/3", 0]], "relaxed_in": "r²SCAN", "starting_structure": "a calculated one from the Open Quantum Materials Database"}, "ground_state": {"method": "r²SCAN", "program": "dft", "energy_above_hull_meV_per_atom": 107, "magnetic_order": "none"}, "notes_on_the_results": {"notes": ["The free electrons' plasma energy is 2.01 eV (1.9 across c and 2.2 along c). The plasmon is given for light polarised along c, where the crystal conducts best. That polarisation's ε₁ first rises through zero at 0.16 eV, but with an ε₂ of 194 that is too damped to count as a plasmon. The lowest zero that is sharp, or has little loss, is the plasmon at 15.26 eV.", "For light polarised along c, the ε₂ of the transitions between bands is already over 1 at 0.3 eV, the lowest energy that is looked at, so no onset is given. A clear window, in which it stays under 1 just above the plasmon, is looked for only where the plasmon lies under 5 eV.", "The absorption of a small sphere of it in water has no strong, clear peak between 0.5 and 5 eV, but rises to 58 μm² per μm³ by 5 eV. The sphere's plasmon needs ε₁ near −3.5 and a small ε₂.", "From 0.44 eV to 0.86 eV, ε₁ is negative for one polarisation and positive for another, and that is the widest of several such stretches. But to count as hyperbolic it has to be larger in size than ε₂ in both, and no such range is 0.05 eV wide. Within that stretch it comes nearest at 0.60 eV, where ε is 14 + 57i across c and −11 + 65i along c."]}, "run_times": {"this_property": ["r²SCAN single point with independent-particle optics (9 atoms, 432 k-points, 152 bands, k·p interpolation between the k-points): 2.8 min on 4 vCPUs (Intel Xeon)."]}}